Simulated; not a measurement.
{"formula": "BiMn2Se4", "space_group": "Cmcm", "property": "plasma frequency and Fermi velocity", "method": {"name": "r²SCAN", "program": "The DFT code and BoltzTraP2 26.3.1", "known_error": "In our tests on 28 metals, its plasma frequencies missed the measured ones by 13% in the median and were mostly too high, most of all in the magnets Fe and FeSn, at 1.7 and 2.6 times the measured."}, "notes": ["BoltzTraP2 interpolated the bands from 5648 irreducible k-points. The sums over the Fermi surface are at 300 K, without spin–orbit coupling. The plasma frequency is Drude's, unscreened. All electrons are taken to have one mean free path λ, which isn't calculated. Correlations that make electrons heavier are left out.", "These are the figures of the magnetic order that is given, and can change much with that order.", "The remaining notes are on the crystal's structure and ground state.", "Without a U, r²SCAN can turn an insulating sulfide or selenide with moments into a metal, as r²SCAN did GaV₄S₈ in our tests, though most such metals had no gap in HSE06 either.", "r²SCAN can give a metal moments that are too large, or that the real one lacks, and can choose the wrong order."], "structure": {"cell": {"a": 3.905, "b": 12.708, "c": 12.758}, "sites": [["Bi", "4c", 0, 0.1035, 0.25], ["Mn", "8f", 0, 0.366, 0.0618], ["Se", "4a", 0, 0, 0], ["Se", "4c", 0, 0.4404, 0.25], ["Se", "8f", 0, 0.271, 0.6126]], "relaxed_in": "r²SCAN", "starting_structure": "a calculated one from the Alexandria database"}, "values": {"plasma_frequency_eV": 2.39, "rms_fermi_velocity_1e5_m_per_s": 4.12, "resistivity_times_mean_free_path_1e-16_ohm_m2": 38.7, "lowest_plasma_frequency_eV": 1.9, "highest_plasma_frequency_eV": 2.82, "resistivity_times_mean_free_path_along_best_axis_1e-16_ohm_m2": 28.5, "resistivity_times_mean_free_path_along_worst_axis_1e-16_ohm_m2": 56.0, "spin_polarisation_of_current_percent": 100}, "ground_state": {"method": "r²SCAN", "program": "dft", "energy_above_hull_meV_per_atom": 52, "magnetic_order": "ferromagnetic"}, "notes_on_the_results": {"notes": ["The plasma frequency is 2.82 eV along a, 2.35 along b and 1.90 along c, with a root mean square of 2.39.", "The resistivity times λ is 28.5 × 10⁻¹⁶ Ω m² along a, 40.7 along b and 56.0 along c, with a harmonic mean of 38.7.", "The mean plasma frequency is 2.39 eV for the majority spin and 0.00 eV for the minority spin, which add in squares. In these sums the two spins have 0.29 and 0.00 states per eV and atom. With one relaxation time, the current's spin polarisation is 100%, in favour of the majority spin."]}, "run_times": {"this_property": ["r²SCAN single point with band energies, 27 runs (14 atoms, 320 k-points, spin-polarised): from 69 s to 2.9 min (both of those: bands at 320 k-points) on 16 vCPUs, summing to 53 min.", "BoltzTraP2, band interpolation and Boltzmann transport, 5 runs (14 atoms, 6 bands): from 3 s (124 irreducible k-points) to 32 s (2,134 irreducible k-points) on 4 vCPUs (Intel Xeon), summing to 51 s.", "BoltzTraP2, band interpolation and Boltzmann transport (14 atoms, 6 bands, 5,648 irreducible k-points): 95 s on 32 vCPUs (Intel Xeon).", "Together these used 15 vCPU-hours."]}}